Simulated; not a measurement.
{"formula": "CdSiAsP", "space_group": "Cc", "property": "relaxed structure and formation energy", "method": {"name": "r²SCAN", "program": "dft", "known_error": "On compounds other than oxides and halides in our tests, it missed measured formation enthalpies by 0.06 eV per atom and volumes by 1.6% on average. Its competing phases and elements may have used any of our builds. Put on one zero, their energies agreed within 0.13 meV per atom in nine of ten, but about one magnetic run in fifty ended in another state."}, "notes": ["A learned potential took the relaxation's first steps, and DFT finished it. No distortion of lower symmetry was looked for, except any that an order of spins or orbitals brings, so the crystal may be unstable against one.", "The hull is built from a list of measured and predicted phases of these elements, in the same method. Most of those were relaxed by a learned potential and then loosely by DFT, which in a few left the potential's cell as it was.", "The formation energy is relative to hcp Cd, diamond Si, black As (not its usual form) and black P (measured enthalpies usually start from red P or else from white P, which lies higher).", "Our list of phases has no other structure of this formula, so none was compared.", "The gap in r²SCAN is typically 20 to 30% too narrow, by our tests."], "structure": {"cell": {"a": 8.217, "b": 8.213, "c": 6.694, "beta": 127.05}, "sites": [["Cd", "4a", 0, 0.1332, 0], ["Si", "4a", 0.0128, 0.38, 0.5], ["As", "4a", 0.1545, 0.1443, 0.7493], ["P", "4a", 0.1121, 0.3991, 0.251]], "relaxed_in": "r²SCAN", "before_relaxation": {"source": "a calculated one from the Open Quantum Materials Database", "space_group": "Cc", "cell": {"a": 8.263, "b": 8.265, "c": 6.739, "beta": 126.94}, "sites": [["Cd", "4a", 0, 0.1317, 0], ["Si", "4a", 0.014, 0.3819, 0.4997], ["As", "4a", 0.155, 0.1453, 0.7499], ["P", "4a", 0.1124, 0.3978, 0.2499]]}}, "values": {"formation_energy_eV_per_atom": -0.244, "energy_above_hull_meV_per_atom": 3, "cohesive_energy_eV_per_atom": 3.24, "band_gap_eV": 1.46, "gap_is_direct": true, "least_direct_gap_eV": 1.46, "density_g_per_cm3": 4.54, "volume_Å3_per_atom": 22.53, "magnetic_order": "none", "dimensions_of_bonding": 3, "is_polar": true, "nearest_neighbours_Å": {"Si–P": 2.26, "Si–As": 2.36, "Cd–P": 2.56}, "neighbours": {"Cd": "2 P at 2.56 and 2.57 Å and 2 As at 2.65 Å [CdP₂As₂ tetrahedron, angles 101 to 118°]", "Si": "2 P at 2.26 Å and 2 As at 2.36 Å [SiP₂As₂ tetrahedron]", "As": "2 Si at 2.36 Å (116° apart) and 2 Cd at 2.65 Å", "P": "2 Si at 2.26 Å (118° apart) and 2 Cd at 2.56 and 2.57 Å"}, "shortest_distances_of_other_pairs_Å": {"Cd–Si": 3.86, "Si–Si": 3.88, "Cd–Cd": 3.9}, "lowest_mixture_of_other_formulas": [{"formula": "CdSiAs2", "space_group": "I-42d", "share_of_atoms": 0.5, "formation_energy_eV_per_atom": -0.204, "structure_is_from": "the Materials Project"}, {"formula": "CdSiP2", "space_group": "I-42d", "share_of_atoms": 0.5, "formation_energy_eV_per_atom": -0.29, "structure_is_from": "the Materials Project"}], "energy_above_that_mixture_meV_per_atom": 3}, "notes_on_the_results": {"notes": ["Through its 2 As and 2 P, Cd shares corners with 4 Cd (Cd–P/As–Cd 98 to 99°) and 8 Si. Through its 2 As and 2 P, Si shares corners with 8 Cd and 4 Si (Si–P/As–Si 116 to 118°).", "No moments survive from a start with parallel spins.", "The band gap is direct, at Γ."]}, "run_times": {"relaxation_and_ground_state": ["The learned potential PET-MAD, first guess at the structure, which DFT may not use (8 atoms): 12 s on 4 vCPUs (AMD EPYC).", "r²SCAN single point, 2 runs (8 atoms): 10 s (60 k-points, spin-polarised) and 14 s (245 k-points) on 4 vCPUs (AMD EPYC).", "r²SCAN relaxation (8 atoms, 60 k-points, 5 steps): 18 s on 4 vCPUs (AMD EPYC).", "r²SCAN single point with band energies, 2 runs (8 atoms, 60 k-points): 9 s (bands at 5 k-points) and 26 s (bands at 116 k-points) on 4 vCPUs (AMD EPYC).", "Together these used 5.9 vCPU-minutes."]}}